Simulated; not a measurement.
{"formula": "AgAu6Zn3", "space_group": "P2_1/m", "property": "orbital make-up of the electronic states", "method": {"name": "r²SCAN, with Löwdin's projections of the states", "program": "our DFT code", "known_error": "In our tests on 61 crystals, our DFT code and VASP agreed within 0.05 eV on a centre and 1 point on a share nine times in ten, but another choice of orbitals often changes a share by 10 to 60% of itself, and typically moves a centre by 0.1 eV, or by 0.3 for an early metal's d and 0.7 for a metal's p."}, "notes": ["Our DFT code projects the states on free atoms' orbitals, made orthogonal by Löwdin's method, and our own script averages over energy, so counts and shares are approximate.", "A shell's centre is the mean energy of the middle 80% of its filled states, over all its element's atoms, and its marks are the means around their 10% and 90% points. Its count includes its share of the bonds, so a formally empty shell has one too.", "In our tests against measurement (in arXiv:1505.05245 and arXiv:2007.11150), r²SCAN put the d states of Zn and Cd 1.6 to 3.2 eV too high.", "Energies are from the Fermi level, and states are counted down to −12 eV, or −17 for Zn 3d. A shell may have gaps between its marks, so its centre is a mean and needn't be a level. Weight in a distant band can pull a mark far out, and the centre too.", "Densities of states are of both spins, and are converged to about 5%, except beside narrow peaks and in dips. Those at the Fermi level are averaged over about 0.1 eV, so beside a steep edge they take in its tail.", "These states are calculated without spin–orbit coupling, which would split Au 5d."], "caution": "Some of these results are doubtful; see the notes after them.", "values": {"filled_shells": {"Ag 4d": {"electrons_per_atom": 9.9, "centre_eV": -4.56, "lower_mark_eV": -6.2, "upper_mark_eV": -3.1}, "Au 5d": {"electrons_per_atom": 9.8, "centre_eV": -4.79, "lower_mark_eV": -6.7, "upper_mark_eV": -3.0}, "Zn 3d": {"electrons_per_atom": 10.0, "centre_eV": -7.87, "lower_mark_eV": -8.2, "upper_mark_eV": -6.7}}, "states_at_the_fermi_level_per_eV_per_atom": 0.27, "mean_states_per_eV_per_atom_in_ranges_from_the_fermi_level": {"−1.5 to 0 eV": 0.27, "−0.3 to 0 eV": 0.27, "0 to 0.3 eV": 0.25, "0 to 1.5 eV": 0.24}, "shares_at_the_fermi_level_percent": {"Au 5d": 16, "Ag 4d": 2, "Zn 3d": 1, "the rest": 81}, "states_at_the_fermi_level_per_eV_per_atom_of_its_element": {"Ag 4d": 0.043, "Au 5d": 0.072, "Zn 3d": 0.006}}, "structure": {"cell": {"a": 8.493, "b": 4.228, "c": 9.166, "beta": 95.5}, "sites": [["Ag", "2e", 0.053, 0.25, 0.4049], ["Au", "2e", 0.1674, 0.25, 0.7181], ["Au", "2e", 0.3758, 0.25, 0.3084], ["Au", "2e", 0.5287, 0.25, 0.8996], ["Au", "2e", 0.7293, 0.25, 0.4823], ["Au", "2e", 0.8411, 0.25, 0.7901], ["Au", "2e", 0.9391, 0.25, 0.094], ["Zn", "2e", 0.245, 0.25, 0.0219], ["Zn", "2e", 0.4484, 0.25, 0.6033], ["Zn", "2e", 0.6538, 0.25, 0.1889]], "relaxed_in": "r²SCAN", "starting_structure": "a calculated one from the Alexandria database"}, "ground_state": {"method": "r²SCAN", "program": "our DFT code", "energy_above_hull_meV_per_atom": 9, "magnetic_order": "none"}, "notes_on_the_results": {"notes": ["Within 1.5 eV of the Fermi level the density of states, per eV and atom and averaged over about 0.1 eV, is highest (0.30) at −1.20 eV. Within 1.5 eV of the Fermi level it is lowest (0.21) at +1.45 eV.", "The rest of the states lies in shells that aren't named, such as most elements' outer s, or in no orbital, as between the atoms. At the Fermi level it is so large that the named shells are a poor description. Most metals' empty p shells aren't projected on, so their neighbours' counts and shares take in part of that weight."]}, "run_times": {"this_property": ["Our DFT code, r²SCAN single point with density of states (20 atoms, 180 k-points, 1,024-point k-mesh for the density of states): 2.1 min on 16 vCPUs (Intel Xeon)."]}}